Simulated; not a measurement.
{"material": "amorphous B₀.₈Hf₀.₂O₁.₆ on GaN", "family": "amorphous insulators on GaN and silicon carbide", "design": {"channel": "GaN", "host": "B", "guest": "Hf", "share": 0.2, "nitrogen": 0}, "what": "one periodic stack of amorphous B₀.₈Hf₀.₂O₁.₆ and GaN(0001), with two interfaces", "formula": "Ga120Hf10B40H18N120O89", "method": "Quenched from the melt with the learned potential PET-MAD, and partly relaxed in r²SCAN with the channel's inner planes held. The barriers use this stack's line-up, HSE06 edges for the channel, and dielectric-dependent PBE0 edges for the vibrating glass. The channel is two mirrored halves, whose backs are capped with hydrogen and face each other across a gap.", "check_against_measurements": {"summary": "Barriers for holes were compared with 18 photoemission values from three groups, mostly of simple oxides on GaN. A change of insulator within one group's values was 0.63 eV off, against 1.03 eV for predicting no change, but among the metal oxides alone it was hardly better than predicting no change. Barriers for electrons failed the same check (1.6 eV off, no better than no change), and oxynitrides, the interface's own dipole and the other properties are unchecked.", "properties": {"barrier for holes": {"bar": "missed, with an error in a change of 0.63 eV, where 0.5 was allowed and predicting no change gives 1.03", "least_change_taken_as_resolved": "0.65 eV"}}, "failed": {"barrier for electrons": "an error in a change of 1.63 eV, against a bar of 0.50 and 1.60 for predicting no change"}}, "known_limit": "Against 12 measured cases on GaN and SiC, ten of this method's conduction edges were within about 0.8 eV, as often high as low. MgO's was about 3 eV too low, and that of an oxide of Al and Ti 1.5 eV too high. So a change in the barrier for electrons between insulators was no better than predicting none.", "caveats": ["By our own rule, a cell is partly crystallised if its cations' strongest Bragg peak is over half a perfect crystal's. Glassy ones have 0.15 to 0.4 of it, and some lie between.", "The hybrid's gaps of these glasses can miss those of real films by about 2 eV either way. Silica's is 9.9 eV against a measured 8.9 (Afanas'ev and Stesmans, 2000), and MgO's barriers on GaN are 2.3 eV for holes and 0.1 for electrons, against a measured 1.2 and 2.8 (Supardan and colleagues, 2019)."], "quench_ps": 13.8, "partly_crystallised": false, "strongest_bragg_peak_of_the_cations": 0.126, "barriers_ev": {"electrons": 4.037, "holes": 1.845}, "r2scan_gap_at_one_k_point_ev": 2.021, "largest_force_left_ev_angstrom": 0.333, "structure_from_learned_potential": {"lattice_angstrom": [[9.567, 5.524, 0.0], [-9.567, 5.524, 0.0], [0.0, 0.0, 47.96]], "sites_fractional": [["Ga", 0.0027, 0.4986, 0.5837], ["Ga", 0.1581, 0.8271, 0.5824], ["Ga", 0.9904, 0.0018, 0.5848], ["Ga", 0.1714, 0.3327, 0.5861], ["Ga", 0.3333, 0.6663, 0.5862], ["Ga", 0.3307, 0.17, 0.5846], ["Ga", 0.5048, 0.5117, 0.5868], ["Ga", 0.6654, 0.8318, 0.581], ["Ga", 0.5012, 0.9991, 0.585], ["Ga", 0.6662, 0.3348, 0.5846], ["Ga", 0.8287, 0.6647, 0.5828], ["Ga", 0.8274, 0.1595, 0.5835], ["N", 0.1675, 0.6675, 0.5711], ["N", 0.3296, 0.998, 0.5737], ["N", 0.1614, 0.1647, 0.5715], ["N", 0.3328, 0.4996, 0.5721], ["N", 0.496, 0.8313, 0.5713], ["N", 0.4993, 0.339, 0.5727], ["N", 0.6661, 0.666, 0.5692], ["N", 0.8282, 0.9988, 0.5687], ["N", 0.6652, 0.1684, 0.5709], ["N", 0.8364, 0.5006, 0.5714], ["N", 0.9981, 0.8367, 0.5718], ["N", 0.0002, 0.3284, 0.5732], ["Ga", 0.1675, 0.6667, 0.5304], ["Ga", 0.3335, 0.0004, 0.5313], ["Ga", 0.1656, 0.1667, 0.531], ["Ga", 0.3338, 0.4999, 0.5315], ["Ga", 0.4989, 0.8328, 0.5307], ["Ga", 0.5003, 0.3353, 0.5316], ["Ga", 0.6658, 0.6657, 0.5297], ["Ga", 0.8331, 0.0, 0.5294], ["Ga", 0.6667, 0.1672, 0.5306], ["Ga", 0.8336, 0.4998, 0.5307], ["Ga", 0.9995, 0.8344, 0.5306], ["Ga", 0.0005, 0.332, 0.5313], ["N", 0.0, 0.5, 0.5175], ["N", 0.1667, 0.8333, 0.5175], ["N", 0.0, 0.0, 0.5175], ["N", 0.1667, 0.3333, 0.5175], ["N", 0.3333, 0.6667, 0.5175], ["N", 0.3333, 0.1667, 0.5175], ["N", 0.5, 0.5, 0.5175], ["N", 0.6667, 0.8333, 0.5175], ["N", 0.5, 0.0, 0.5175], ["N", 0.6667, 0.3333, 0.5175], ["N", 0.8333, 0.6667, 0.5175], ["N", 0.8333, 0.1667, 0.5175], ["Ga", 0.0, 0.5, 0.4767], ["Ga", 0.1667, 0.8333, 0.4767], ["Ga", 0.0, 0.0, 0.4767], ["Ga", 0.1667, 0.3333, 0.4767], ["Ga", 0.3333, 0.6667, 0.4767], ["Ga", 0.3333, 0.1667, 0.4767], ["Ga", 0.5, 0.5, 0.4767], ["Ga", 0.6667, 0.8333, 0.4767], ["Ga", 0.5, 0.0, 0.4767], ["Ga", 0.6667, 0.3333, 0.4767], ["Ga", 0.8333, 0.6667, 0.4767], ["Ga", 0.8333, 0.1667, 0.4767], ["N", 0.1667, 0.6667, 0.4634], ["N", 0.3333, 1.0, 0.4634], ["N", 0.1667, 0.1667, 0.4634], ["N", 0.3333, 0.5, 0.4634], ["N", 0.5, 0.8333, 0.4634], ["N", 0.5, 0.3333, 0.4634], ["N", 0.6667, 0.6667, 0.4634], ["N", 0.8333, 1.0, 0.4634], ["N", 0.6667, 0.1667, 0.4634], ["N", 0.8333, 0.5, 0.4634], ["N", 0.0, 0.8333, 0.4634], ["N", 1.0, 0.3333, 0.4634], ["Ga", 0.1667, 0.6667, 0.4226], ["Ga", 0.3333, 1.0, 0.4226], ["Ga", 0.1667, 0.1667, 0.4226], ["Ga", 0.3333, 0.5, 0.4226], ["Ga", 0.5, 0.8333, 0.4226], ["Ga", 0.5, 0.3333, 0.4226], ["Ga", 0.6667, 0.6667, 0.4226], ["Ga", 0.8333, 1.0, 0.4226], ["Ga", 0.6667, 0.1667, 0.4226], ["Ga", 0.8333, 0.5, 0.4226], ["Ga", 0.0, 0.8333, 0.4226], ["Ga", 1.0, 0.3333, 0.4226], ["N", 0.0, 0.5, 0.4092], ["N", 0.1667, 0.8333, 0.4092], ["N", 0.0, 0.0, 0.4092], ["N", 0.1667, 0.3333, 0.4092], ["N", 0.3333, 0.6667, 0.4092], ["N", 0.3333, 0.1667, 0.4092], ["N", 0.5, 0.5, 0.4092], ["N", 0.6667, 0.8333, 0.4092], ["N", 0.5, 0.0, 0.4092], ["N", 0.6667, 0.3333, 0.4092], ["N", 0.8333, 0.6667, 0.4092], ["N", 0.8333, 0.1667, 0.4092], ["Ga", 0.0, 0.5, 0.3684], ["Ga", 0.1667, 0.8333, 0.3684], ["Ga", 0.0, 0.0, 0.3684], ["Ga", 0.1667, 0.3333, 0.3684], ["Ga", 0.3333, 0.6667, 0.3684], ["Ga", 0.3333, 0.1667, 0.3684], ["Ga", 0.5, 0.5, 0.3684], ["Ga", 0.6667, 0.8333, 0.3684], ["Ga", 0.5, 0.0, 0.3684], ["Ga", 0.6667, 0.3333, 0.3684], ["Ga", 0.8333, 0.6667, 0.3684], ["Ga", 0.8333, 0.1667, 0.3684], ["N", 0.1667, 0.6667, 0.3551], ["N", 0.3333, 1.0, 0.3551], ["N", 0.1667, 0.1667, 0.3551], ["N", 0.3333, 0.5, 0.3551], ["N", 0.5, 0.8333, 0.3551], ["N", 0.5, 0.3333, 0.3551], ["N", 0.6667, 0.6667, 0.3551], ["N", 0.8333, 1.0, 0.3551], ["N", 0.6667, 0.1667, 0.3551], ["N", 0.8333, 0.5, 0.3551], ["N", 0.0, 0.8333, 0.3551], ["N", 1.0, 0.3333, 0.3551], ["H", 0.3333, 1.0, 0.3338], ["H", 0.1667, 0.1667, 0.3338], ["H", 0.3333, 0.5, 0.3338], ["H", 0.5, 0.8333, 0.3338], ["H", 0.6667, 0.6667, 0.3338], ["H", 0.6667, 0.1667, 0.3338], ["H", 0.8333, 0.5, 0.3338], ["H", 0.0, 0.8333, 0.3338], ["H", 1.0, 0.3333, 0.3338], ["Ga", 0.0001, 0.5043, 0.9994], ["Ga", 0.1668, 0.8265, 0.0023], ["Ga", 0.0027, 0.9971, 0.0029], ["Ga", 0.1571, 0.3283, 0.9977], ["Ga", 0.3349, 0.6622, 0.0008], ["Ga", 0.3311, 0.1649, 0.007], ["Ga", 0.5006, 0.4969, 0.999], ["Ga", 0.6658, 0.8311, 0.0044], ["Ga", 0.4954, 0.9946, 0.9997], ["Ga", 0.6718, 0.3315, 0.9991], ["Ga", 0.8363, 0.6736, 0.9976], ["Ga", 0.8259, 0.1529, 0.9966], ["N", 0.17, 0.6631, 0.0148], ["N", 0.3304, 0.9978, 0.0142], ["N", 0.1668, 0.1681, 0.0143], ["N", 0.33, 0.4896, 0.0125], ["N", 0.4973, 0.8324, 0.0148], ["N", 0.5021, 0.3308, 0.0122], ["N", 0.665, 0.6612, 0.0135], ["N", 0.8358, 0.9982, 0.0146], ["N", 0.664, 0.1603, 0.0123], ["N", 0.832, 0.5041, 0.0123], ["N", 0.0031, 0.8294, 0.0145], ["N", 0.9891, 0.3294, 0.0114], ["Ga", 0.167, 0.6653, 0.0547], ["Ga", 0.3332, 0.9983, 0.0552], ["Ga", 0.1654, 0.1677, 0.0551], ["Ga", 0.3326, 0.498, 0.0535], ["Ga", 0.4989, 0.8332, 0.0548], ["Ga", 0.5026, 0.3352, 0.0544], ["Ga", 0.6672, 0.6653, 0.0541], ["Ga", 0.8338, 0.0012, 0.0547], ["Ga", 0.6672, 0.1656, 0.0532], ["Ga", 0.8339, 0.5016, 0.0532], ["Ga", 0.9996, 0.8317, 0.0546], ["Ga", 0.9977, 0.3326, 0.0528], ["N", 0.0, 0.5, 0.0675], ["N", 0.1667, 0.8333, 0.0675], ["N", 0.0, 0.0, 0.0675], ["N", 0.1667, 0.3333, 0.0675], ["N", 0.3333, 0.6667, 0.0675], ["N", 0.3333, 0.1667, 0.0675], ["N", 0.5, 0.5, 0.0675], ["N", 0.6667, 0.8333, 0.0675], ["N", 0.5, 0.0, 0.0675], ["N", 0.6667, 0.3333, 0.0675], ["N", 0.8333, 0.6667, 0.0675], ["N", 0.8333, 0.1667, 0.0675], ["Ga", 0.0, 0.5, 0.1083], ["Ga", 0.1667, 0.8333, 0.1083], ["Ga", 0.0, 0.0, 0.1083], ["Ga", 0.1667, 0.3333, 0.1083], ["Ga", 0.3333, 0.6667, 0.1083], ["Ga", 0.3333, 0.1667, 0.1083], ["Ga", 0.5, 0.5, 0.1083], ["Ga", 0.6667, 0.8333, 0.1083], ["Ga", 0.5, 0.0, 0.1083], ["Ga", 0.6667, 0.3333, 0.1083], ["Ga", 0.8333, 0.6667, 0.1083], ["Ga", 0.8333, 0.1667, 0.1083], ["N", 0.1667, 0.6667, 0.1217], ["N", 0.3333, 1.0, 0.1217], ["N", 0.1667, 0.1667, 0.1217], ["N", 0.3333, 0.5, 0.1217], ["N", 0.5, 0.8333, 0.1217], ["N", 0.5, 0.3333, 0.1217], ["N", 0.6667, 0.6667, 0.1217], ["N", 0.8333, 1.0, 0.1217], ["N", 0.6667, 0.1667, 0.1217], ["N", 0.8333, 0.5, 0.1217], ["N", 0.0, 0.8333, 0.1217], ["N", 1.0, 0.3333, 0.1217], ["Ga", 0.1667, 0.6667, 0.1625], ["Ga", 0.3333, 1.0, 0.1625], ["Ga", 0.1667, 0.1667, 0.1625], ["Ga", 0.3333, 0.5, 0.1625], ["Ga", 0.5, 0.8333, 0.1625], ["Ga", 0.5, 0.3333, 0.1625], ["Ga", 0.6667, 0.6667, 0.1625], ["Ga", 0.8333, 1.0, 0.1625], ["Ga", 0.6667, 0.1667, 0.1625], ["Ga", 0.8333, 0.5, 0.1625], ["Ga", 0.0, 0.8333, 0.1625], ["Ga", 1.0, 0.3333, 0.1625], ["N", 0.0, 0.5, 0.1758], ["N", 0.1667, 0.8333, 0.1758], ["N", 0.0, 0.0, 0.1758], ["N", 0.1667, 0.3333, 0.1758], ["N", 0.3333, 0.6667, 0.1758], ["N", 0.3333, 0.1667, 0.1758], ["N", 0.5, 0.5, 0.1758], ["N", 0.6667, 0.8333, 0.1758], ["N", 0.5, 0.0, 0.1758], ["N", 0.6667, 0.3333, 0.1758], ["N", 0.8333, 0.6667, 0.1758], ["N", 0.8333, 0.1667, 0.1758], ["Ga", 0.0, 0.5, 0.2166], ["Ga", 0.1667, 0.8333, 0.2166], ["Ga", 0.0, 0.0, 0.2166], ["Ga", 0.1667, 0.3333, 0.2166], ["Ga", 0.3333, 0.6667, 0.2166], ["Ga", 0.3333, 0.1667, 0.2166], ["Ga", 0.5, 0.5, 0.2166], ["Ga", 0.6667, 0.8333, 0.2166], ["Ga", 0.5, 0.0, 0.2166], ["Ga", 0.6667, 0.3333, 0.2166], ["Ga", 0.8333, 0.6667, 0.2166], ["Ga", 0.8333, 0.1667, 0.2166], ["N", 0.1667, 0.6667, 0.23], ["N", 0.3333, 1.0, 0.23], ["N", 0.1667, 0.1667, 0.23], ["N", 0.3333, 0.5, 0.23], ["N", 0.5, 0.8333, 0.23], ["N", 0.5, 0.3333, 0.23], ["N", 0.6667, 0.6667, 0.23], ["N", 0.8333, 1.0, 0.23], ["N", 0.6667, 0.1667, 0.23], ["N", 0.8333, 0.5, 0.23], ["N", 0.0, 0.8333, 0.23], ["N", 1.0, 0.3333, 0.23], ["H", 0.3333, 1.0, 0.2512], ["H", 0.1667, 0.1667, 0.2512], ["H", 0.3333, 0.5, 0.2512], ["H", 0.5, 0.8333, 0.2512], ["H", 0.6667, 0.6667, 0.2512], ["H", 0.6667, 0.1667, 0.2512], ["H", 0.8333, 0.5, 0.2512], ["H", 0.0, 0.8333, 0.2512], ["H", 1.0, 0.3333, 0.2512], ["B", 0.2616, 0.2523, 0.6368], ["O", 0.9457, 0.014, 0.6207], ["O", 0.5238, 0.5062, 0.9598], ["O", 0.1747, 0.9771, 0.7417], ["O", 0.4276, 0.5933, 0.7396], ["O", 0.891, 0.9151, 0.9265], ["O", 0.214, 0.1372, 0.9262], ["O", 0.7772, 0.0754, 0.9602], ["B", 0.9053, 0.3759, 0.779], ["O", 0.9536, 0.5607, 0.6628], ["B", 0.6415, 0.4756, 0.8289], ["Hf", 0.0103, 0.009, 0.7691], ["O", 0.1618, 0.2594, 0.765], ["Hf", 0.0326, 0.5676, 0.8883], ["O", 0.4638, 0.1943, 0.6992], ["B", 0.6979, 0.9451, 0.9498], ["O", 0.9046, 0.0675, 0.7939], ["O", 0.9464, 0.0451, 0.732], ["O", 0.1995, 0.8039, 0.7674], ["O", 0.6486, 0.8914, 0.8615], ["O", 0.5314, 0.0198, 0.6223], ["O", 0.6448, 0.8924, 0.923], ["Hf", 0.2669, 0.0604, 0.704], ["B", 0.163, 0.3434, 0.7865], ["O", 0.9196, 0.6353, 0.8717], ["B", 0.9155, 0.9648, 0.7097], ["O", 0.3714, 0.6617, 0.9073], ["Hf", 0.2481, 0.4188, 0.7355], ["O", 0.1585, 0.0295, 0.7958], ["O", 0.7962, 0.7616, 0.8759], ["B", 0.2516, 0.9384, 0.759], ["O", 0.4363, 0.7607, 0.7726], ["B", 0.9253, 0.7404, 0.6353], ["O", 0.7465, 0.5973, 0.839], ["O", 0.8536, 0.2533, 0.7937], ["O", 0.6874, 0.8389, 0.6195], ["O", 0.2579, 0.2569, 0.7134], ["O", 0.9362, 0.8116, 0.6589], ["O", 0.5638, 0.8187, 0.8152], ["O", 0.0368, 0.7191, 0.6251], ["B", 0.5628, 0.3282, 0.6935], ["O", 0.0756, 0.2961, 0.8086], ["O", 0.0992, 0.2756, 0.9626], ["O", 0.8741, 0.8091, 0.7666], ["O", 0.0338, 0.9854, 0.6939], ["O", 0.2152, 0.3429, 0.6265], ["O", 0.309, 0.1844, 0.6217], ["O", 0.6392, 0.7507, 0.7638], ["O", 0.0229, 0.5718, 0.9637], ["O", 0.0369, 0.5029, 0.6219], ["B", 0.818, 0.6651, 0.863], ["B", 0.4871, 0.0788, 0.7834], ["O", 0.3869, 0.043, 0.7636], ["O", 0.785, 0.8597, 0.7018], ["O", 0.9081, 0.3796, 0.899], ["B", 0.3248, 0.9341, 0.9495], ["O", 0.3085, 0.9851, 0.9254], ["O", 0.3284, 0.9011, 0.707], ["B", 0.01, 0.5907, 0.6368], ["O", 0.0166, 0.9896, 0.9655], ["Hf", 0.7949, 0.9307, 0.8906], ["B", 0.1078, 0.6837, 0.9487], ["B", 0.8142, 0.9823, 0.6313], ["O", 0.7773, 0.0948, 0.6212], ["O", 0.261, 0.2336, 0.6655], ["Hf", 0.0509, 0.1686, 0.9281], ["B", 0.6588, 0.3039, 0.6474], ["B", 0.5812, 0.3375, 0.7838], ["O", 0.4748, 0.4991, 0.9138], ["O", 0.5974, 0.4392, 0.7108], ["O", 0.7983, 0.9732, 0.6603], ["O", 0.3156, 0.6528, 0.6234], ["B", 0.9635, 0.4629, 0.6797], ["B", 0.2997, 0.7954, 0.6925], ["Hf", 0.4912, 0.6775, 0.9373], ["B", 0.1976, 0.0868, 0.8214], ["O", 0.6855, 0.1962, 0.6532], ["O", 0.8643, 0.3653, 0.7514], ["B", 0.9378, 0.1982, 0.7999], ["O", 0.4225, 0.6914, 0.8529], ["O", 0.3235, 0.374, 0.8552], ["B", 0.8165, 0.2467, 0.9087], ["B", 0.5105, 0.8595, 0.7945], ["O", 0.0418, 0.4085, 0.6712], ["B", 0.6188, 0.4617, 0.7387], ["O", 0.2574, 0.7097, 0.8233], ["O", 0.1983, 0.8183, 0.9625], ["O", 0.271, 0.6863, 0.6791], ["O", 0.3508, 0.6513, 0.9638], ["O", 0.186, 0.5629, 0.8638], ["Hf", 0.3117, 0.4831, 0.8871], ["B", 0.0506, 0.9095, 0.6725], ["Hf", 0.2262, 0.5155, 0.6526], ["O", 0.6479, 0.8262, 0.9665], ["B", 0.3919, 0.3186, 0.8421], ["O", 0.5353, 0.3834, 0.8454], ["O", 0.7122, 0.5923, 0.7474], ["O", 0.6792, 0.3592, 0.6216], ["B", 0.2738, 0.3162, 0.6876], ["O", 0.855, 0.1456, 0.9069], ["O", 0.1126, 0.6862, 0.9208], ["O", 0.1834, 0.9422, 0.6693], ["O", 0.0005, 0.5039, 0.7889], ["O", 0.1065, 0.0236, 0.8428], ["O", 0.0066, 0.0587, 0.8829], ["B", 0.6218, 0.709, 0.6348], ["B", 0.5217, 0.4422, 0.9342], ["B", 0.6546, 0.3025, 0.9365], ["O", 0.5181, 0.9844, 0.7953], ["O", 0.8541, 0.7381, 0.9611], ["O", 0.6401, 0.453, 0.8005], ["O", 0.9004, 0.4369, 0.7051], ["O", 0.4473, 0.9821, 0.9626], ["O", 0.5286, 0.5862, 0.6225], ["B", 0.9169, 0.8722, 0.9514], ["O", 0.7068, 0.3298, 0.9625], ["B", 0.2884, 0.6579, 0.8461], ["O", 0.6903, 0.2284, 0.9184], ["B", 0.1021, 0.0302, 0.8711], ["Hf", 0.197, 0.6443, 0.7855], ["B", 0.9537, 0.419, 0.7294], ["B", 0.742, 0.85, 0.6747], ["B", 0.2353, 0.042, 0.9131], ["O", 0.8098, 0.6835, 0.6202], ["O", 0.3273, 0.205, 0.8247], ["O", 0.1904, 0.0001, 0.8861], ["B", 0.5026, 0.6963, 0.7581], ["B", 0.7423, 0.7155, 0.7593], ["O", 0.5521, 0.3502, 0.7565], ["O", 0.1538, 0.3461, 0.9066], ["O", 0.6424, 0.7248, 0.6631], ["O", 0.2979, 0.449, 0.6868], ["B", 0.6597, 0.0997, 0.6331], ["O", 0.2449, 0.4839, 0.7799], ["O", 0.5622, 0.2122, 0.793], ["O", 0.0941, 0.4583, 0.7318], ["O", 0.5645, 0.3505, 0.9275], ["B", 0.5513, 0.8078, 0.8437], ["O", 0.6258, 0.3657, 0.668]]}, "structure_after_r2scan": {"lattice_angstrom": [[9.567, 5.524, 0.0], [-9.567, 5.524, 0.0], [0.0, 0.0, 47.96]], "sites_fractional": [["Ga", 0.9967, 0.4981, 0.5828], ["Ga", 0.1556, 0.8256, 0.5846], ["Ga", 0.992, 0.0036, 0.5843], ["Ga", 0.1734, 0.3344, 0.5867], ["Ga", 0.3278, 0.6674, 0.5849], ["Ga", 0.3296, 0.1682, 0.5848], ["Ga", 0.5014, 0.5129, 0.588], ["Ga", 0.6652, 0.8341, 0.5818], ["Ga", 0.5005, 0.0006, 0.5859], ["Ga", 0.6627, 0.3364, 0.5851], ["Ga", 0.8299, 0.6662, 0.5832], ["Ga", 0.8292, 0.1619, 0.5834], ["N", 0.1628, 0.667, 0.5704], ["N", 0.3287, 0.9966, 0.5739], ["N", 0.1624, 0.1669, 0.5713], ["N", 0.3331, 0.5024, 0.5723], ["N", 0.4958, 0.8329, 0.5717], ["N", 0.4954, 0.3399, 0.5728], ["N", 0.6642, 0.6662, 0.5707], ["N", 0.8273, 0.9994, 0.5687], ["N", 0.6653, 0.1704, 0.5715], ["N", 0.8303, 0.5, 0.5707], ["N", 0.9978, 0.8378, 0.5715], ["N", 0.0018, 0.3299, 0.5732], ["Ga", 0.1668, 0.6672, 0.5303], ["Ga", 0.3328, 0.9995, 0.5317], ["Ga", 0.1659, 0.1672, 0.531], ["Ga", 0.3339, 0.5, 0.5315], ["Ga", 0.499, 0.8333, 0.531], ["Ga", 0.4995, 0.3354, 0.5318], ["Ga", 0.6656, 0.6655, 0.5305], ["Ga", 0.833, 1.0, 0.5295], ["Ga", 0.6665, 0.1675, 0.531], ["Ga", 0.8324, 0.4997, 0.5305], ["Ga", 1.0, 0.8345, 0.5308], ["Ga", 0.0011, 0.3323, 0.5314], ["N", 0.0, 0.5, 0.5175], ["N", 0.1667, 0.8333, 0.5175], ["N", 0.0, 0.0, 0.5175], ["N", 0.1667, 0.3333, 0.5175], ["N", 0.3333, 0.6667, 0.5175], ["N", 0.3333, 0.1667, 0.5175], ["N", 0.5, 0.5, 0.5175], ["N", 0.6667, 0.8333, 0.5175], ["N", 0.5, 0.0, 0.5175], ["N", 0.6667, 0.3333, 0.5175], ["N", 0.8333, 0.6667, 0.5175], ["N", 0.8333, 0.1667, 0.5175], ["Ga", 0.0, 0.5, 0.4767], ["Ga", 0.1667, 0.8333, 0.4767], ["Ga", 0.0, 0.0, 0.4767], ["Ga", 0.1667, 0.3333, 0.4767], ["Ga", 0.3333, 0.6667, 0.4767], ["Ga", 0.3333, 0.1667, 0.4767], ["Ga", 0.5, 0.5, 0.4767], ["Ga", 0.6667, 0.8333, 0.4767], ["Ga", 0.5, 0.0, 0.4767], ["Ga", 0.6667, 0.3333, 0.4767], ["Ga", 0.8333, 0.6667, 0.4767], ["Ga", 0.8333, 0.1667, 0.4767], ["N", 0.1667, 0.6667, 0.4634], ["N", 0.3333, 1.0, 0.4634], ["N", 0.1667, 0.1667, 0.4634], ["N", 0.3333, 0.5, 0.4634], ["N", 0.5, 0.8333, 0.4634], ["N", 0.5, 0.3333, 0.4634], ["N", 0.6667, 0.6667, 0.4634], ["N", 0.8333, 1.0, 0.4634], ["N", 0.6667, 0.1667, 0.4634], ["N", 0.8333, 0.5, 0.4634], ["N", 0.0, 0.8333, 0.4634], ["N", 1.0, 0.3333, 0.4634], ["Ga", 0.1667, 0.6667, 0.4226], ["Ga", 0.3333, 1.0, 0.4226], ["Ga", 0.1667, 0.1667, 0.4226], ["Ga", 0.3333, 0.5, 0.4226], ["Ga", 0.5, 0.8333, 0.4226], ["Ga", 0.5, 0.3333, 0.4226], ["Ga", 0.6667, 0.6667, 0.4226], ["Ga", 0.8333, 1.0, 0.4226], ["Ga", 0.6667, 0.1667, 0.4226], ["Ga", 0.8333, 0.5, 0.4226], ["Ga", 0.0, 0.8333, 0.4226], ["Ga", 1.0, 0.3333, 0.4226], ["N", 0.0, 0.5, 0.4092], ["N", 0.1667, 0.8333, 0.4092], ["N", 0.0, 0.0, 0.4092], ["N", 0.1667, 0.3333, 0.4092], ["N", 0.3333, 0.6667, 0.4092], ["N", 0.3333, 0.1667, 0.4092], ["N", 0.5, 0.5, 0.4092], ["N", 0.6667, 0.8333, 0.4092], ["N", 0.5, 0.0, 0.4092], ["N", 0.6667, 0.3333, 0.4092], ["N", 0.8333, 0.6667, 0.4092], ["N", 0.8333, 0.1667, 0.4092], ["Ga", 0.0, 0.5, 0.3684], ["Ga", 0.1667, 0.8333, 0.3684], ["Ga", 0.0, 0.0, 0.3684], ["Ga", 0.1667, 0.3333, 0.3684], ["Ga", 0.3333, 0.6667, 0.3684], ["Ga", 0.3333, 0.1667, 0.3684], ["Ga", 0.5, 0.5, 0.3684], ["Ga", 0.6667, 0.8333, 0.3684], ["Ga", 0.5, 0.0, 0.3684], ["Ga", 0.6667, 0.3333, 0.3684], ["Ga", 0.8333, 0.6667, 0.3684], ["Ga", 0.8333, 0.1667, 0.3684], ["N", 0.1667, 0.6667, 0.3551], ["N", 0.3333, 1.0, 0.3551], ["N", 0.1667, 0.1667, 0.3551], ["N", 0.3333, 0.5, 0.3551], ["N", 0.5, 0.8333, 0.3551], ["N", 0.5, 0.3333, 0.3551], ["N", 0.6667, 0.6667, 0.3551], ["N", 0.8333, 1.0, 0.3551], ["N", 0.6667, 0.1667, 0.3551], ["N", 0.8333, 0.5, 0.3551], ["N", 0.0, 0.8333, 0.3551], ["N", 1.0, 0.3333, 0.3551], ["H", 0.3333, 1.0, 0.3338], ["H", 0.1667, 0.1667, 0.3338], ["H", 0.3333, 0.5, 0.3338], ["H", 0.5, 0.8333, 0.3338], ["H", 0.6667, 0.6667, 0.3338], ["H", 0.6667, 0.1667, 0.3338], ["H", 0.8333, 0.5, 0.3338], ["H", 0.0, 0.8333, 0.3338], ["H", 1.0, 0.3333, 0.3338], ["Ga", 0.9999, 0.5054, 0.9993], ["Ga", 0.1657, 0.8274, 0.0018], ["Ga", 0.0071, 0.998, 0.0028], ["Ga", 0.1569, 0.3292, 0.9975], ["Ga", 0.336, 0.6635, 1.0], ["Ga", 0.3309, 0.1651, 0.0066], ["Ga", 0.5013, 0.4973, 0.9994], ["Ga", 0.6663, 0.8325, 0.0046], ["Ga", 0.4954, 0.9959, 0.9994], ["Ga", 0.6727, 0.3321, 0.9991], ["Ga", 0.838, 0.6762, 0.9972], ["Ga", 0.8272, 0.1541, 0.9964], ["N", 0.1713, 0.6645, 0.0144], ["N", 0.3299, 0.998, 0.0142], ["N", 0.1682, 0.1712, 0.0144], ["N", 0.3306, 0.491, 0.0123], ["N", 0.4967, 0.8332, 0.0147], ["N", 0.5026, 0.3307, 0.0123], ["N", 0.666, 0.6627, 0.0134], ["N", 0.839, 0.999, 0.0142], ["N", 0.6649, 0.1606, 0.0123], ["N", 0.8319, 0.505, 0.0123], ["N", 0.0027, 0.8281, 0.0152], ["N", 0.9897, 0.3305, 0.0114], ["Ga", 0.1673, 0.6656, 0.0544], ["Ga", 0.333, 0.9982, 0.055], ["Ga", 0.1657, 0.1682, 0.055], ["Ga", 0.3324, 0.4983, 0.0532], ["Ga", 0.4984, 0.8332, 0.0546], ["Ga", 0.5025, 0.3349, 0.0543], ["Ga", 0.6676, 0.6655, 0.054], ["Ga", 0.8344, 0.0014, 0.0544], ["Ga", 0.6671, 0.1656, 0.0531], ["Ga", 0.8339, 0.5021, 0.053], ["Ga", 0.9996, 0.8313, 0.0548], ["Ga", 0.9977, 0.3328, 0.0527], ["N", 0.0, 0.5, 0.0675], ["N", 0.1667, 0.8333, 0.0675], ["N", 0.0, 0.0, 0.0675], ["N", 0.1667, 0.3333, 0.0675], ["N", 0.3333, 0.6667, 0.0675], ["N", 0.3333, 0.1667, 0.0675], ["N", 0.5, 0.5, 0.0675], ["N", 0.6667, 0.8333, 0.0675], ["N", 0.5, 0.0, 0.0675], ["N", 0.6667, 0.3333, 0.0675], ["N", 0.8333, 0.6667, 0.0675], ["N", 0.8333, 0.1667, 0.0675], ["Ga", 0.0, 0.5, 0.1083], ["Ga", 0.1667, 0.8333, 0.1083], ["Ga", 0.0, 0.0, 0.1083], ["Ga", 0.1667, 0.3333, 0.1083], ["Ga", 0.3333, 0.6667, 0.1083], ["Ga", 0.3333, 0.1667, 0.1083], ["Ga", 0.5, 0.5, 0.1083], ["Ga", 0.6667, 0.8333, 0.1083], ["Ga", 0.5, 0.0, 0.1083], ["Ga", 0.6667, 0.3333, 0.1083], ["Ga", 0.8333, 0.6667, 0.1083], ["Ga", 0.8333, 0.1667, 0.1083], ["N", 0.1667, 0.6667, 0.1217], ["N", 0.3333, 1.0, 0.1217], ["N", 0.1667, 0.1667, 0.1217], ["N", 0.3333, 0.5, 0.1217], ["N", 0.5, 0.8333, 0.1217], ["N", 0.5, 0.3333, 0.1217], ["N", 0.6667, 0.6667, 0.1217], ["N", 0.8333, 1.0, 0.1217], ["N", 0.6667, 0.1667, 0.1217], ["N", 0.8333, 0.5, 0.1217], ["N", 0.0, 0.8333, 0.1217], ["N", 1.0, 0.3333, 0.1217], ["Ga", 0.1667, 0.6667, 0.1625], ["Ga", 0.3333, 1.0, 0.1625], ["Ga", 0.1667, 0.1667, 0.1625], ["Ga", 0.3333, 0.5, 0.1625], ["Ga", 0.5, 0.8333, 0.1625], ["Ga", 0.5, 0.3333, 0.1625], ["Ga", 0.6667, 0.6667, 0.1625], ["Ga", 0.8333, 1.0, 0.1625], ["Ga", 0.6667, 0.1667, 0.1625], ["Ga", 0.8333, 0.5, 0.1625], ["Ga", 0.0, 0.8333, 0.1625], ["Ga", 1.0, 0.3333, 0.1625], ["N", 0.0, 0.5, 0.1758], ["N", 0.1667, 0.8333, 0.1758], ["N", 0.0, 0.0, 0.1758], ["N", 0.1667, 0.3333, 0.1758], ["N", 0.3333, 0.6667, 0.1758], ["N", 0.3333, 0.1667, 0.1758], ["N", 0.5, 0.5, 0.1758], ["N", 0.6667, 0.8333, 0.1758], ["N", 0.5, 0.0, 0.1758], ["N", 0.6667, 0.3333, 0.1758], ["N", 0.8333, 0.6667, 0.1758], ["N", 0.8333, 0.1667, 0.1758], ["Ga", 0.0, 0.5, 0.2166], ["Ga", 0.1667, 0.8333, 0.2166], ["Ga", 0.0, 0.0, 0.2166], ["Ga", 0.1667, 0.3333, 0.2166], ["Ga", 0.3333, 0.6667, 0.2166], ["Ga", 0.3333, 0.1667, 0.2166], ["Ga", 0.5, 0.5, 0.2166], ["Ga", 0.6667, 0.8333, 0.2166], ["Ga", 0.5, 0.0, 0.2166], ["Ga", 0.6667, 0.3333, 0.2166], ["Ga", 0.8333, 0.6667, 0.2166], ["Ga", 0.8333, 0.1667, 0.2166], ["N", 0.1667, 0.6667, 0.23], ["N", 0.3333, 1.0, 0.23], ["N", 0.1667, 0.1667, 0.23], ["N", 0.3333, 0.5, 0.23], ["N", 0.5, 0.8333, 0.23], ["N", 0.5, 0.3333, 0.23], ["N", 0.6667, 0.6667, 0.23], ["N", 0.8333, 1.0, 0.23], ["N", 0.6667, 0.1667, 0.23], ["N", 0.8333, 0.5, 0.23], ["N", 0.0, 0.8333, 0.23], ["N", 1.0, 0.3333, 0.23], ["H", 0.3333, 1.0, 0.2512], ["H", 0.1667, 0.1667, 0.2512], ["H", 0.3333, 0.5, 0.2512], ["H", 0.5, 0.8333, 0.2512], ["H", 0.6667, 0.6667, 0.2512], ["H", 0.6667, 0.1667, 0.2512], ["H", 0.8333, 0.5, 0.2512], ["H", 0.0, 0.8333, 0.2512], ["H", 1.0, 0.3333, 0.2512], ["B", 0.2719, 0.2529, 0.6368], ["O", 0.9537, 0.0216, 0.6203], ["O", 0.528, 0.5057, 0.9605], ["O", 0.2194, 0.9949, 0.7425], ["O", 0.4837, 0.6045, 0.7407], ["O", 0.9178, 0.9448, 0.9291], ["O", 0.2266, 0.1784, 0.9244], ["O", 0.7828, 0.0801, 0.9601], ["B", 0.9514, 0.387, 0.7766], ["O", 0.0296, 0.6099, 0.6635], ["B", 0.6686, 0.488, 0.8335], ["Hf", 0.0545, 0.0213, 0.7697], ["O", 0.2007, 0.2714, 0.7649], ["Hf", 0.0558, 0.5472, 0.8907], ["O", 0.4959, 0.2122, 0.6992], ["B", 0.7059, 0.9492, 0.9497], ["O", 0.9488, 0.0792, 0.7946], ["O", 0.9751, 0.0456, 0.7333], ["O", 0.2481, 0.8213, 0.7669], ["O", 0.6617, 0.861, 0.8635], ["O", 0.5369, 0.0219, 0.6233], ["O", 0.6639, 0.8934, 0.9227], ["Hf", 0.2998, 0.0712, 0.7039], ["B", 0.2064, 0.3567, 0.7865], ["O", 0.9622, 0.6397, 0.8743], ["B", 0.946, 0.9698, 0.7104], ["O", 0.3999, 0.6781, 0.9051], ["Hf", 0.3014, 0.4353, 0.7362], ["O", 0.2025, 0.0456, 0.7971], ["O", 0.8441, 0.7716, 0.8801], ["B", 0.2982, 0.9568, 0.7597], ["O", 0.4844, 0.774, 0.7718], ["B", 0.95, 0.7583, 0.6341], ["O", 0.7825, 0.6029, 0.8435], ["O", 0.8965, 0.2637, 0.7911], ["O", 0.6947, 0.8428, 0.6203], ["O", 0.2867, 0.2601, 0.714], ["O", 0.9656, 0.8302, 0.6577], ["O", 0.5913, 0.8206, 0.8162], ["O", 0.0668, 0.7451, 0.623], ["B", 0.5999, 0.3465, 0.6953], ["O", 0.117, 0.3118, 0.8083], ["O", 0.0964, 0.281, 0.962], ["O", 0.9243, 0.8199, 0.7696], ["O", 0.0645, 0.9881, 0.6951], ["O", 0.2401, 0.353, 0.6261], ["O", 0.3004, 0.1692, 0.6219], ["O", 0.6888, 0.7605, 0.7668], ["O", 0.0209, 0.5763, 0.9641], ["O", 0.9927, 0.4965, 0.6203], ["B", 0.8616, 0.6723, 0.8667], ["B", 0.5315, 0.0926, 0.7848], ["O", 0.431, 0.0623, 0.7653], ["O", 0.8143, 0.8697, 0.7016], ["O", 0.8912, 0.3777, 0.901], ["B", 0.3215, 0.944, 0.9502], ["O", 0.2964, 0.0062, 0.929], ["O", 0.3711, 0.9202, 0.7069], ["B", 0.0365, 0.6115, 0.6352], ["O", 0.0545, 0.9858, 0.9675], ["Hf", 0.8166, 0.9297, 0.8918], ["B", 0.1178, 0.682, 0.949], ["B", 0.8256, 0.9929, 0.6317], ["O", 0.7831, 0.0979, 0.6212], ["O", 0.2799, 0.2422, 0.6657], ["Hf", 0.0586, 0.2021, 0.9247], ["B", 0.667, 0.3188, 0.6471], ["B", 0.6153, 0.3481, 0.7877], ["O", 0.474, 0.4959, 0.9149], ["O", 0.6409, 0.4516, 0.7144], ["O", 0.813, 0.9835, 0.6608], ["O", 0.2922, 0.6513, 0.6219], ["B", 0.0364, 0.5061, 0.6784], ["B", 0.357, 0.8201, 0.6922], ["Hf", 0.4995, 0.6808, 0.9375], ["B", 0.234, 0.1048, 0.8226], ["O", 0.7014, 0.215, 0.6504], ["O", 0.92, 0.3787, 0.7484], ["B", 0.9805, 0.2108, 0.7991], ["O", 0.4376, 0.6667, 0.8503], ["O", 0.3267, 0.3509, 0.8606], ["B", 0.8058, 0.2421, 0.9093], ["B", 0.5489, 0.8682, 0.7947], ["O", 0.1114, 0.4501, 0.6679], ["B", 0.6618, 0.4731, 0.7423], ["O", 0.2905, 0.7111, 0.8202], ["O", 0.2021, 0.8184, 0.9623], ["O", 0.3445, 0.7161, 0.6788], ["O", 0.3518, 0.6497, 0.9628], ["O", 0.2032, 0.5644, 0.861], ["Hf", 0.3301, 0.4962, 0.8858], ["B", 0.0816, 0.9184, 0.6725], ["Hf", 0.3005, 0.5455, 0.6528], ["O", 0.6424, 0.8325, 0.9671], ["B", 0.4149, 0.323, 0.8462], ["O", 0.5564, 0.4121, 0.8504], ["O", 0.7624, 0.6008, 0.7512], ["O", 0.6465, 0.3586, 0.6217], ["B", 0.3052, 0.324, 0.6886], ["O", 0.857, 0.1508, 0.9064], ["O", 0.1395, 0.6756, 0.9218], ["O", 0.2142, 0.9504, 0.6692], ["O", 0.0423, 0.5147, 0.7872], ["O", 0.1307, 0.0561, 0.8423], ["O", 0.021, 0.0805, 0.8823], ["B", 0.6281, 0.7206, 0.6366], ["B", 0.5191, 0.4374, 0.9352], ["B", 0.6473, 0.294, 0.9372], ["O", 0.5615, 0.9954, 0.7955], ["O", 0.8566, 0.7515, 0.9614], ["O", 0.6635, 0.4586, 0.8054], ["O", 0.9729, 0.4719, 0.7037], ["O", 0.4465, 0.9926, 0.9625], ["O", 0.5177, 0.5973, 0.6259], ["B", 0.9413, 0.8873, 0.9526], ["O", 0.7074, 0.3285, 0.9625], ["B", 0.3076, 0.6502, 0.843], ["O", 0.6773, 0.214, 0.9194], ["B", 0.124, 0.0613, 0.8704], ["Hf", 0.2387, 0.6532, 0.7818], ["B", 0.0174, 0.4483, 0.7284], ["B", 0.764, 0.8621, 0.6754], ["B", 0.2447, 0.0754, 0.9136], ["O", 0.8279, 0.6884, 0.6211], ["O", 0.3685, 0.2145, 0.8276], ["O", 0.2134, 0.0365, 0.8862], ["B", 0.5545, 0.7084, 0.7593], ["B", 0.7921, 0.7251, 0.7625], ["O", 0.5872, 0.3642, 0.7603], ["O", 0.149, 0.3913, 0.9049], ["O", 0.6584, 0.7358, 0.6645], ["O", 0.3459, 0.4616, 0.6896], ["B", 0.6669, 0.108, 0.6326], ["O", 0.2964, 0.4965, 0.7806], ["O", 0.6059, 0.2244, 0.7956], ["O", 0.1594, 0.4966, 0.7335], ["O", 0.5553, 0.3403, 0.9288], ["B", 0.5701, 0.7895, 0.8439], ["O", 0.6628, 0.3897, 0.6698]]}, "definitions": "The barrier for holes is the channel's valence edge less the insulator's, and that for electrons is the insulator's conduction edge less the channel's. By our own rule, the glass's valence edge passes over one filled level for every 20 anions, which in oxides usually puts it 0.2 to 0.7 eV under the highest, and with nitrogen can put it further. Its conduction edge passes over up to as many empty levels that are spread over fewer than ten atoms.", "run_times": ["r²SCAN and HSE06 on the channel's crystal (4 atoms): 11 s on 16 vCPUs (Intel Xeon).", "melt, quench and vibrations of the glass with PET-MAD, 6 runs (117 atoms): 2,475 to 3,810 s each on 4 vCPUs (AMD EPYC).", "r²SCAN relaxation of the glass in the DFT code, 6 runs (117 atoms): 193 to 796 s each on 16 vCPUs (AMD EPYC).", "levels of the glass in the DFT code, once with HSE06 and twice with dielectric-dependent PBE0, 6 runs (117 atoms): 282 to 565 s each on 16 vCPUs (AMD EPYC, Intel Xeon).", "melt and quench of the insulator on the channel with PET-MAD, 10 runs (307 atoms): 824 to 2,450 s each on 16 vCPUs (AMD EPYC, Intel Xeon).", "r²SCAN relaxation of the stack in the DFT code, 10 runs (397 atoms): 597 to 1,536 s each on 16 vCPUs (Intel Xeon)."]}